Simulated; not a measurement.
{"formula": "CaYCu3", "space_group": "Cmcm", "property": "plasma frequency and Fermi velocity", "method": {"name": "r²SCAN", "program": "The DFT code and BoltzTraP2 26.3.1", "known_error": "In our tests on 28 metals, its plasma frequencies missed the measured ones by 13% in the median and were mostly too high, most of all in the magnets Fe and FeSn, at 1.7 and 2.6 times the measured."}, "notes": ["BoltzTraP2 interpolated the bands from 9061 irreducible k-points. The sums over the Fermi surface are at 300 K, without spin–orbit coupling. The plasma frequency is Drude's, unscreened. All electrons are taken to have one mean free path λ, which isn't calculated. Correlations that make electrons heavier are left out."], "values": {"plasma_frequency_eV": 4.28, "rms_fermi_velocity_1e5_m_per_s": 4.76, "resistivity_times_mean_free_path_1e-16_ohm_m2": 14.4, "lowest_plasma_frequency_eV": 3.86, "highest_plasma_frequency_eV": 4.85, "resistivity_times_mean_free_path_along_best_axis_1e-16_ohm_m2": 11.5, "resistivity_times_mean_free_path_along_worst_axis_1e-16_ohm_m2": 16.9}, "structure": {"cell": {"a": 3.767, "b": 25.708, "c": 4.219}, "sites": [["Ca", "4c", 0, 0.2011, 0.25], ["Y", "4c", 0, 0.9316, 0.25], ["Cu", "4c", 0, 0.3384, 0.25], ["Cu", "4c", 0, 0.5222, 0.25], ["Cu", "4c", 0, 0.6144, 0.25]], "relaxed_in": "r²SCAN", "starting_structure": "a calculated one from the Alexandria database"}, "ground_state": {"method": "r²SCAN", "program": "dft", "energy_above_hull_meV_per_atom": 30, "magnetic_order": "none"}, "notes_on_the_results": {"notes": ["The plasma frequency is 4.85 eV along c, 4.07 along b and 3.86 along a, with a root mean square of 4.28. On their own k-mesh, these sums have 0.63 states per eV and atom at the Fermi level.", "The resistivity times λ is 11.5 × 10⁻¹⁶ Ω m² along c, 16.1 along a and 16.9 along b, with a harmonic mean of 14.4."]}, "run_times": {"this_property": ["r²SCAN single point with band energies, 22 runs (10 atoms, 384 k-points): from 14 s (bands at 96 k-points) to 35 s (bands at 906 k-points) on 16 vCPUs (AMD EPYC), summing to 9.2 min.", "BoltzTraP2, band interpolation and Boltzmann transport, 3 runs (10 atoms): from 7 s (10 bands, 96 irreducible k-points) to 15 s (11 bands, 1,224 irreducible k-points) on 4 vCPUs (AMD EPYC), summing to 30 s.", "BoltzTraP2, band interpolation and Boltzmann transport, 2 runs (10 atoms, 11 bands): 40 s (3,232 irreducible k-points) and 4.6 min (9,061 irreducible k-points) on 32 vCPUs (Intel Xeon).", "Together these used 5.3 vCPU-hours."]}}